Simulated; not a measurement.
{"formula": "Y6MnSi2S14", "space_group": "P3", "property": "surface energy and band edges", "of": {"face": "(1 0 -1 1)", "terminations": ["S, with half a plane of S at 0.30 Å and YS at 1.11 Å beneath it as cut", "half a plane of S, with Y at 0.43 Å beneath it as cut"]}, "method": {"name": "r²SCAN on a slab", "program": "dft"}, "notes": ["The cut isn't flat, but goes round some atoms.", "The cut breaks 13.8 Y–S (2.74 to 3.20 Å) and 1.0 Si–S (2.10 Å) bonds per nm², for the two new faces together.", "The slab's two sides differ, so its energy and stress are their means, and any pair of numbers is in the order of the terminations.", "The slab is bare and stoichiometric. A learned potential (PET-OMat) chose its cut.", "The remaining notes are on the crystal's structure and ground state.", "r²SCAN can choose the wrong magnetic order, or give one to a crystal that really has none."], "caution": "Some of these results are doubtful; see the notes after them.", "structure": {"cell": {"a": 9.864, "c": 5.675}, "sites": [["Y", "3d", 0.1296, 0.3573, 0], ["Y", "3d", 0.3586, 0.229, 0.5053], ["Mn", "1a", 0, 0, 0.2815], ["Si", "1b", "1/3", "2/3", 0.4115], ["Si", "1c", "2/3", "1/3", 0.9192], ["S", "1b", "1/3", "2/3", 0.7812], ["S", "1c", "2/3", "1/3", 0.2883], ["S", "3d", 0.0909, 0.2503, 0.527], ["S", "3d", 0.1066, 0.5841, 0.2637], ["S", "3d", 0.2498, 0.1569, 0.0433], ["S", "3d", 0.5222, 0.1069, 0.77]], "relaxed_in": "r²SCAN", "starting_structure": "a calculated one from the Materials Project", "slab": {"atoms": 138, "thickness_A": 28.4, "surface_cell": {"a": 9.86, "b": 11.38, "gamma": 115.7}}}, "values": {"mean_surface_energy_J_per_m2": null, "ionisation_energy_eV": null, "electron_affinity_eV": null}, "ground_state": {"method": "r²SCAN", "program": "dft", "energy_above_hull_meV_per_atom": 0, "magnetic_order": "antiferromagnetic"}, "notes_on_the_results": {"notes": ["As cut, the slab has an electric field inside, from a polar cut or from charge that passes between its sides, and it wasn't relaxed. Another termination of this face needn't have one. Such a field tilts a slab's levels, and makes its energy depend on its thickness. So its figures are unreliable, and none is given as a value.", "The remaining notes are on the crystal's structure and ground state.", "Without a U, the gap in r²SCAN of a compound with moments on an open d shell can be several times too narrow."], "on_the_method": {"known_error": "None applies, since it gives no value."}}, "run_times": {"this_property": ["The learned potential PET-OMat, first guess at the structure, which DFT may not use (46 atoms): 11 s on 4 vCPUs (AMD EPYC).", "The learned potential PET-OMat, screening and relaxations of candidate slabs, 5 runs: from 88 s (at most 96 atoms, 1 face) to 6.2 min (at most 200 atoms, 5 faces) on 16 vCPUs, summing to 17 min.", "r²SCAN single point, 23 runs (spin-polarised): from 23 s (46 atoms, 18 k-points) to 21 min (138 atoms, 6 k-points, cell with vacuum) on 16 vCPUs, summing to 1.8 h.", "r²SCAN single point, 6 runs (138 atoms, spin-polarised, cell with vacuum): from 9.2 min to 32 min (both of those: 30 k-points) on 32 vCPUs, summing to 98 min.", "r²SCAN relaxation in a fixed cell, 5 runs (4 k-points, spin-polarised, cell with vacuum): from 87 s (92 atoms, 6 steps) to 5.9 min (138 atoms, 6 steps) on 16 vCPUs, summing to 18 min.", "r²SCAN single point with band energies, 3 runs (spin-polarised): from 45 s (46 atoms, 12 k-points, bands at 1 k-point) to 14 min (138 atoms, 4 k-points, bands at 14 k-points, cell with vacuum) on 16 vCPUs (Intel Xeon), summing to 24 min.", "HSE06 single point with band energies (46 atoms, 8 k-points, bands at 5 k-points, spin-polarised): 8.5 min on 32 vCPUs (AMD EPYC).", "HSE06 single point, 2 runs (92 atoms, 4 k-points, spin-polarised, cell with vacuum): 7.8 to 9.6 min each on 16 vCPUs (AMD EPYC).", "Together these used 105 vCPU-hours.", "These runs were for 8 cuts of its faces together."]}}